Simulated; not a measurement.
{"formula": "Hf2Zn3Al", "space_group": "Pmm2", "property": "optical response and colour of a metal", "method": {"name": "r²SCAN", "program": "dft", "known_error": "In our tests on 21 metals, its reflectance near 633 nm missed the measured one by 4 percentage points in the median, but by 19 to 28 in copper, TiN and AuAl₂, and in an earlier test by 38 in VN."}, "notes": ["The spectrum is that of independent particles, without local fields or spin–orbit coupling. The free electrons' damping isn't calculated, but taken as 0.1 eV. The transitions between bands are smeared by 0.1 eV, and their lifetimes, which would smooth peaks and dips, are left out.", "A reflectance is a flat surface's at normal incidence, and the colour is that of its mirror reflection in daylight. They and ε are means over polarisations. The film is free-standing and has that mean ε, and the sunlight is AM1.5G. The sphere is far smaller than the wavelength, and a value for a range is a mean over photon energy.", "The lowest plasmon is taken as the first energy at which ε₁ rises through zero with an ε₂ under 2, or under 5 if that zero is sharp. The strongest peak of energy loss can lie far higher. Over 8 eV ε₁ often grazes zero, so the plasmon can be many eV wide, and another zero could have counted. Its energy hasn't been tested against measurement."], "values": {"unscreened_plasma_energy_of_free_electrons_eV": 3.96, "least_unscreened_plasma_energy_over_polarisations_eV": 3.45, "polarisation_of_plasmon_and_onset": "along a", "lowest_plasmon_eV": 15.79, "interband_onset_eV": null, "reflectance_percent": {"450 nm": 44, "550 nm": 47, "633 nm": 50, "650 nm": 50}, "permittivity_at_633_nm": {"ε1": 2.6, "ε2": 17}, "interband_ε2": {"0.5 eV": 35, "0.75 eV": 26, "1 eV": 23, "1.25 eV": 23, "1.5 eV": 23, "2 eV": 16, "3 eV": 13, "5 eV": 12}, "colour_CIELAB": {"L*": 74, "a*": 2, "b*": 3, "C*": 3}, "sunlight_absorbed_by_an_opaque_piece_percent": 48, "daylight_through_a_10_nm_film_percent": 29, "width_of_hyperbolic_range_eV": 0.0, "absorption_of_a_small_sphere_in_water_um2_per_um3": {"400 to 700 nm": 15, "700 to 1350 nm": 5.6}, "mean_interband_ε2_from_800_to_2500_nm": 25}, "structure": {"cell": {"a": 3.14, "b": 4.295, "c": 7.426}, "sites": [["Hf", "1a", 0, 0, 0], ["Hf", "1b", 0, 0.5, 0.4973], ["Zn", "1c", 0.5, 0, 0.3313], ["Zn", "1c", 0.5, 0, 0.6623], ["Zn", "1d", 0.5, 0.5, 0.1678], ["Al", "1d", 0.5, 0.5, 0.8319]], "relaxed_in": "r²SCAN", "starting_structure": "a calculated one from the Alexandria database"}, "ground_state": {"method": "r²SCAN", "program": "dft", "energy_above_hull_meV_per_atom": 5, "magnetic_order": "none"}, "notes_on_the_results": {"notes": ["The free electrons' plasma energy is 3.96 eV (4.8 along a, 3.5 along b and 3.4 along c). The plasmon is given for light polarised along a, where the crystal conducts best. That polarisation's ε₁ first rises through zero at 2.37 eV, but with an ε₂ of 13 that is too damped to count as a plasmon. The lowest zero that is sharp, or has little loss, is the plasmon at 15.79 eV.", "For light polarised along a, the ε₂ of the transitions between bands is already over 1 at 0.3 eV, the lowest energy that is looked at, so no onset is given. A clear window, in which it stays under 1 just above the plasmon, is looked for only where the plasmon lies under 5 eV.", "At 633 nm, by axis, ε is −4.2 + 17i along a, 6.3 + 17i along b and 5.8 + 17i along c. Depending on the polarisation, it reflects 56% along a, 47% along b and 47% along c, a contrast of 10 points by the unrounded values.", "The absorption of a small sphere of it in water has no strong, clear peak between 0.5 and 5 eV, but rises to 43 μm² per μm³ by 5 eV. The sphere's plasmon needs ε₁ near −3.5 and a small ε₂.", "From 0.74 eV to 2.36 eV, ε₁ is negative for one polarisation and positive for another, and that is the widest of several such stretches. But to count as hyperbolic it has to be larger in size than ε₂ in both, and no such range is 0.05 eV wide. Within that stretch it comes nearest at 0.97 eV, where ε is −15 + 32i along a, 9.4 + 19i along b and 7.6 + 25i along c."]}, "run_times": {"this_property": ["r²SCAN single point with independent-particle optics (6 atoms, 560 k-points, 280-point k-mesh for the optics, 88 bands, k·p interpolation between the k-points): 71 s on 4 vCPUs (AMD EPYC)."]}}